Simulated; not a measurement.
{"formula": "La2Sn2O7", "space_group": "Fd-3m", "property": "Seebeck coefficient against doping and temperature", "of": {"carriers": "electrons"}, "method": {"name": "Boltzmann equation at a constant relaxation time, on HSE06's bands with spin–orbit coupling, as our own script fitted them to its levels and r²SCAN's", "program": "The DFT code and BoltzTraP2 26.3.1", "known_error": "In our only tests with gaps over 1 eV in r²SCAN, on three oxides and TiCoSb, whose gaps reach 2.2 eV, it fell short of all 14 measured coefficients, typically by a third."}, "notes": ["BoltzTraP2 interpolated the bands from 38 k-points that symmetry leaves distinct, and misses further points near the edges by about 5 meV.", "Each mass is that of one parabolic band with as many electrons and the same conductivity or Seebeck coefficient.", "While one sign of carrier conducts, the coefficient depends on how the relaxation time changes with energy, and not on its length. The second set of values has scattering in proportion to the density of states, which in doped crystals missed measurements by more, nearly always falling short, and sometimes had the wrong sign.", "The highest power factor is sought among the dopings of 10¹⁷ to 10²¹ per cm³ that give the coefficient the carriers' own sign, and leave the Fermi level within 0.5 eV of the gap.", "Doping only moves the Fermi level in the static crystal's bands, which is crude at 10²¹ per cm³. Phonon drag and polarons are left out, and whether the crystal can be so doped or so heated isn't calculated.", "The remaining notes are on the crystal's structure and ground state.", "The gap in r²SCAN is typically 20 to 30% too narrow, by our tests."], "caution": "Some of these results are doubtful; see the notes after them.", "values": {"net_doping_per_cm3": [1e+18, 1e+19, 1e+20, 1e+21], "seebeck_coefficient_microvolt_per_K": {"300 K": [-357, -172, -49, null], "600 K": [-447, -254, -93, null], "900 K": [-501, -305, -130, null]}, "seebeck_coefficient_with_scattering_by_density_of_states_microvolt_per_K": {"300 K": [-308, -131, -29, null], "600 K": [-398, -207, -59, null], "900 K": [-449, -255, -88, null]}, "conductivity_over_relaxation_time_1e18_per_ohm_m_s": {"300 K": [0.08, 0.79, 7.4, null], "600 K": [0.077, 0.77, 7.2, null], "900 K": [0.075, 0.74, 7.1, null]}, "fermi_level_above_the_conduction_band_bottom_eV": {"300 K": [-0.04, 0.03, 0.21, null], "600 K": [-0.14, -0.01, 0.2, null], "900 K": [-0.26, -0.07, 0.19, null]}, "conductivity_mass_in_electron_masses": {"300 K": [0.35, 0.36, 0.38, null], "600 K": [0.36, 0.37, 0.39, null], "900 K": [0.38, 0.38, 0.4, null]}, "seebeck_mass_in_electron_masses": {"300 K": [0.34, 0.35, 0.36, null], "600 K": [0.35, 0.35, 0.36, null], "900 K": [0.35, 0.35, 0.36, null]}, "highest_power_factor_over_relaxation_time_1e10_W_per_m_K2_s": {"300 K": 2.4, "600 K": 6.7, "900 K": 12}, "doping_at_that_power_factor_per_cm3": {"300 K": 2e+19, "600 K": 5e+19, "900 K": 9e+19}, "seebeck_coefficient_at_that_power_factor_microvolt_per_K": {"300 K": -129, "600 K": -134, "900 K": -135}, "gap_of_these_bands_eV": 4.38}, "structure": {"origin_choice": 2, "cell": {"a": 10.728}, "sites": [["La", "16c", 0, 0, 0], ["Sn", "16d", 0.5, 0.5, 0.5], ["O", "8a", 0.125, 0.125, 0.125], ["O", "48f", 0.4201, 0.125, 0.125]], "relaxed_in": "r²SCAN", "starting_structure": "a calculated one from the Materials Project"}, "ground_state": {"method": "r²SCAN", "program": "dft", "energy_above_hull_meV_per_atom": 0, "magnetic_order": "none"}, "notes_on_the_results": {"notes": ["The bands are r²SCAN's, corrected by a fit to HSE06's own levels at 33 k-points. Near the edges the fit misses a point that is left out of it by about 2 meV, on average.", "The bands have a gap of 4.38 eV, against a gap of 3.51 eV in r²SCAN with spin–orbit coupling. HSE06 places f bands only roughly, so these results would be unreliable if the narrow f bands of La lay near a band edge, which this calculation doesn't tell.", "Within 0.3 eV of their bottom, the conduction bands have minima at Γ (one valley).", "A null Seebeck coefficient at one doping is where the Fermi level would lie over 0.5 eV beyond the gap, which wasn't calculated."]}, "run_times": {"this_property": ["r²SCAN+SOC single point with band energies, 4 runs (22 atoms, 3×3×3 k-mesh): from 26 s (bands at 3 k-points) to 88 s (bands at 34 k-points) on 16 vCPUs, summing to 3.3 min.", "Gaussian-process model of a hybrid's correction to the bands, 3 runs: 1 to 2 s each on 4 vCPUs (AMD EPYC), summing to 5 s.", "HSE06+SOC single point with band energies, 4 runs (22 atoms, 16 k-points, light settings): from 4.3 min (bands at 6 k-points) to 13 min (bands at 9 k-points) on 32 vCPUs (AMD EPYC), summing to 34 min.", "BoltzTraP2, band interpolation and Boltzmann transport (22 atoms, 17 bands, 38 irreducible k-points): 6 s on 4 vCPUs (AMD EPYC).", "BoltzTraP2, band interpolation and search for valleys (22 atoms, 17 bands, 38 irreducible k-points): 2 s on 4 vCPUs (AMD EPYC).", "Together these used 19 vCPU-hours."]}}